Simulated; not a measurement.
{"formula": "LaMnSi2", "space_group": "P2_1/m", "property": "plasma frequency and Fermi velocity", "method": {"name": "r²SCAN", "program": "The DFT code and BoltzTraP2 26.3.1", "known_error": "In our tests on 28 metals, its plasma frequencies missed the measured ones by 13% in the median and were mostly too high, most of all in the magnets Fe and FeSn, at 1.7 and 2.6 times the measured."}, "notes": ["BoltzTraP2 interpolated the bands from 198 irreducible k-points. The sums over the Fermi surface are at 300 K, without spin–orbit coupling. The plasma frequency is Drude's, unscreened. All electrons are taken to have one mean free path λ, which isn't calculated. Correlations that make electrons heavier are left out.", "These are the figures of the magnetic order that is given, and can change much with that order.", "The remaining notes are on the crystal's structure and ground state.", "r²SCAN can give a metal moments that are too large, or that the real one lacks, and can choose the wrong order."], "caution": "The crystal's structure or ground state is in some doubt; see the notes after the results.", "values": {"plasma_frequency_eV": 2.16, "rms_fermi_velocity_1e5_m_per_s": 2.67, "resistivity_times_mean_free_path_1e-16_ohm_m2": 30.0, "lowest_plasma_frequency_eV": 1.85, "highest_plasma_frequency_eV": 2.46, "resistivity_times_mean_free_path_along_best_axis_1e-16_ohm_m2": 24.6, "resistivity_times_mean_free_path_along_worst_axis_1e-16_ohm_m2": 37.1}, "structure": {"cell": {"a": 4.648, "b": 3.965, "c": 8.611, "beta": 99.98}, "sites": [["La", "2e", 0.0644, 0.25, 0.1954], ["Mn", "2e", 0.393, 0.25, 0.6106], ["Si", "2e", 0.4701, 0.25, 0.9151], ["Si", "2e", 0.8584, 0.25, 0.5269]], "relaxed_in": "r²SCAN", "starting_structure": "a calculated one from the Alexandria database"}, "ground_state": {"method": "r²SCAN", "program": "dft", "energy_above_hull_meV_per_atom": 22, "magnetic_order": "antiferromagnetic"}, "notes_on_the_results": {"notes": ["The plasma frequency is 2.46 eV at 25° from [101], 2.11 along b and 1.85 at 8° from [10−1], with a root mean square of 2.16. On their own k-mesh, these sums have 0.49 states per eV and atom at the Fermi level.", "The resistivity times λ is 24.6 × 10⁻¹⁶ Ω m² at 22° from [101], 31.0 along b and 37.1 at 12° from [10−1], with a harmonic mean of 30.0.", "The remaining notes are on the crystal's structure and ground state.", "Another structure of this formula, a measured one (COD 1518117) in space group Cmcm, lies 21 meV per atom below the crystal."]}, "run_times": {"this_property": ["r²SCAN single point with band energies, 3 runs (16 atoms, 300 k-points, spin-polarised): from 29 s (bands at 72 k-points) to 40 s (bands at 320 k-points) on 16 vCPUs (AMD EPYC), summing to 1.7 min.", "BoltzTraP2, band interpolation and Boltzmann transport, 2 runs (16 atoms, 14 bands): 4 s (72 irreducible k-points) and 5 s (198 irreducible k-points) on 4 vCPUs (Intel Xeon).", "Together these used 28 vCPU-minutes."]}}